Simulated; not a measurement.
{"formula": "C6H12Ga4O18P6", "space_group": "P-1", "property": "surface energy and band edges", "of": {"face": "(0 1 1)", "termination": "half a plane of O, with O at 1.04 Å, P at 1.33 Å, H at 1.58 Å, GaHO at 1.84 Å, half a plane of O at 2.07 Å and C at 2.33 Å beneath it as cut"}, "method": {"name": "r²SCAN+rVV10 on a slab, with HSE06 for the band edges that are marked so", "program": "dft", "known_error": "In our tests on ten faces, ionisation energies were on average 0.4 eV off in HSE06 and 0.8 in r²SCAN, and up to 1.1 and 1.7 too low (MgO), and seven faces' affinities 0.3 and 0.4 eV off on average, and up to 0.9 and 1.2; the surface energy is untested."}, "notes": ["The cut parts groups that share a corner in the crystal, and leaves the bridging O on only one of them. Such a face may bond again in a way that wasn't found, and lie much lower.", "The band edges are the crystal's own, and leave out the face's states in the gap.", "The cut isn't flat, but goes round some atoms.", "The cut breaks 5.4 Ga–O (1.83 to 1.91 Å) bonds per nm², for the two new faces together.", "The slab is bare and stoichiometric. A learned potential (PET-OMat) chose its cut and starting positions, from which r²SCAN+rVV10 relaxed it, with its middle held. A reconstruction may have been missed.", "The remaining notes are on the crystal's structure and ground state.", "The gap in r²SCAN+rVV10 is typically 20 to 30% too narrow, by our tests."], "caution": "Some of these results are doubtful; see the notes after them.", "values": {"surface_energy_J_per_m2": 0.94, "ionisation_energy_eV": 10.53, "electron_affinity_eV": 5.03, "ionisation_energy_hse06_eV": 11.38, "electron_affinity_hse06_eV": 4.65, "gap_at_face_eV": 2.72, "filled_surface_states_above_valence_top_eV": 2.32, "empty_surface_states_below_conduction_bottom_eV": 0.45, "tensile_surface_stress_averaged_over_directions_N_per_m": 0.6, "outer_atoms_move_out_from_slab_middle_A": {"O": 0.03}}, "structure": {"cell": {"a": 5.083, "b": 7.991, "c": 12.293, "alpha": 91.52, "beta": 100.61, "gamma": 90.55}, "sites": [["Ga", "2i", 0.0051, 0.1147, 0.2389], ["Ga", "2i", 0.4569, 0.4408, 0.6901], ["H", "2i", -0.0298, 0.3863, 0.9596], ["H", "2i", 0.0589, 0.8334, 0.042], ["H", "2i", 0.2386, 0.8944, 0.4882], ["H", "2i", 0.4318, 0.1421, 0.9466], ["H", "2i", 0.4148, 0.9839, 0.6131], ["H", "2i", 0.4642, 0.3608, 0.9487], ["C", "2i", 0.0534, 0.2709, 0.9318], ["C", "2i", 0.3535, 0.2578, 0.9775], ["C", "2i", 0.4382, 0.934, 0.5316], ["P", "2i", 0.004, 0.7331, 0.2169], ["P", "2i", 0.3646, 0.2512, 0.4494], ["P", "2i", 0.4416, 0.2592, 0.1256], ["O", "2i", 0.0889, 0.2062, 0.3764], ["O", "2i", 0.1111, 0.0997, 0.7483], ["O", "2i", 0.1454, 0.4156, 0.7475], ["O", "2i", 0.2567, 0.7761, 0.8517], ["O", "2i", 0.2904, 0.1106, 0.1662], ["O", "2i", 0.3029, 0.7296, 0.2642], ["O", "2i", 0.3046, 0.3153, 0.5587], ["O", "2i", 0.3725, 0.4268, 0.1726], ["O", "2i", 0.475, 0.6308, 0.6097]], "relaxed_in": "r²SCAN+rVV10", "starting_structure": "a measured one from the Crystallography Open Database", "slab": {"atoms": 138, "thickness_A": 19.7, "surface_cell": {"a": 5.08, "b": 14.84, "gamma": 81.5}}}, "ground_state": {"method": "r²SCAN+rVV10", "program": "dft", "energy_above_hull_meV_per_atom": 9, "magnetic_order": "none"}, "notes_on_the_results": {"notes": ["Relaxing moves Ga atoms by up to 1.1 Å, so the values are of a face that has rearranged, and may no longer end as it was cut.", "The gap at the face isn't converged with thickness: a thinner slab's is at most 2.09 eV.", "The surface stress isn't converged with thickness: a thinner slab gives 0.2 N/m."]}, "run_times": {"this_property": ["The learned potential PET-OMat, first guess at the structure, which DFT may not use (46 atoms): 22 s on 4 vCPUs (Intel Xeon).", "The learned potential PET-OMat, screening and relaxations of candidate slabs, 4 runs: from 4.0 min (at most 128 atoms, 1 face) to 24 min (at most 200 atoms, 11 faces) on 16 vCPUs (AMD EPYC), summing to 46 min.", "r²SCAN+rVV10 relaxation in a fixed cell, 6 runs (cell with vacuum): from 34 s (92 atoms, 8 k-points, 8 steps) to 5.5 min (230 atoms, 6 k-points, 10 steps) on 16 vCPUs, summing to 14 min.", "r²SCAN+rVV10 single point, 12 runs: from 6 s (46 atoms, 30 k-points) to 1.9 min (230 atoms, 6 k-points, cell with vacuum) on 16 vCPUs, summing to 7.4 min.", "r²SCAN+rVV10 single point with band energies, 5 runs: from 4 s (46 atoms, 16 k-points, bands at 1 k-point) to 6.7 min (230 atoms, 6 k-points, bands at 17 k-points, cell with vacuum) on 16 vCPUs, summing to 12 min.", "HSE06 single point with band energies (46 atoms, 16 k-points, bands at 1 k-point): 31 s on 16 vCPUs (Intel Xeon).", "HSE06 single point, 3 runs (cell with vacuum): from 45 s (92 atoms, 3 k-points) to 3.1 min (138 atoms, 2 k-points) on 16 vCPUs, summing to 5.4 min.", "Together these used 23 vCPU-hours.", "These runs were for 3 cuts of its faces together."]}}